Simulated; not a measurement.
{"formula": "Sr2MgPd4Sn3", "space_group": "P-4m2", "property": "electric field gradients and quadrupole couplings", "method": {"name": "r²SCAN", "program": "our DFT code", "known_error": "In our tests on 74 crystals, 83 quadrupole couplings of various elements lay typically 10% from the measured ones, and within 25% four times in five, though small ones can be far off."}, "notes": ["The gradients are for atoms at rest. Vzz is the tensor's principal value of largest size. A coupling is the size of eQVzz/h, for the isotope's tabulated quadrupole moment Q (Stone, IAEA, INDC(NDS)-0833, 2021). A site's number counts its element's sites in the structure's order.", "Spin–orbit coupling is left out, which can move the gradients at and beside Sn. In our tests it moved some heavy elements' by next to nothing, and Bi's in Bi₂Se₃ by over half."], "caution": "Some of these results are doubtful; see the notes after them.", "values": {"sites": {"Sr": {"Vzz_1e21_V_per_m2": 1.01, "asymmetry": 0.73, "isotope": "87Sr", "quadrupole_coupling_size_MHz": 7.43, "highest_NQR_line_MHz": 1.18}, "Mg": {"Vzz_1e21_V_per_m2": 1.03, "asymmetry": 0.0, "Vzz_axis": "along c", "isotope": "25Mg", "quadrupole_coupling_size_MHz": 4.97, "highest_NQR_line_MHz": 1.49}, "Pd1": {"Vzz_1e21_V_per_m2": 3.49, "asymmetry": 0.0, "isotope": "105Pd", "quadrupole_coupling_size_MHz": 55.6, "highest_NQR_line_MHz": 16.7}, "Pd2": {"Vzz_1e21_V_per_m2": 3.36, "asymmetry": 0.0, "isotope": "105Pd", "quadrupole_coupling_size_MHz": 53.6, "highest_NQR_line_MHz": 16.1}, "Pd3": {"Vzz_1e21_V_per_m2": 8.17, "asymmetry": 0.48, "isotope": "105Pd", "quadrupole_coupling_size_MHz": 130, "highest_NQR_line_MHz": 37.5}, "Sn1": {"Vzz_1e21_V_per_m2": -3.13, "asymmetry": 0.0}, "Sn2": {"Vzz_1e21_V_per_m2": 0.47, "asymmetry": 0.55}}}, "structure": {"cell": {"a": 4.617, "c": 10.786}, "sites": [["Sr", "2g", 0, 0.5, 0.2578], ["Mg", "1a", 0, 0, 0], ["Pd", "1c", 0.5, 0.5, 0.5], ["Pd", "1d", 0, 0, 0.5], ["Pd", "2g", 0, 0.5, 0.8702], ["Sn", "1b", 0.5, 0.5, 0], ["Sn", "2g", 0, 0.5, 0.6244]], "relaxed_in": "r²SCAN", "starting_structure": "a calculated one from the Alexandria database"}, "ground_state": {"method": "r²SCAN", "program": "our DFT code", "energy_above_hull_meV_per_atom": 17, "magnetic_order": "none"}, "notes_on_the_results": {"notes": ["The gradient at Pd1, Pd2 and Pd3 is what is left of large parts that cancel. In our repeats of gradients over 0.3 × 10²¹ V/m² that passed our other checks, our DFT code's and VASP's sizes differed by over a quarter at 3 of 36 sites of Pd and 12 of 55 of Pt.", "At Sr, Pd1, Pd2, Pd3, Sn1 and Sn2, a coarser mesh of k-points may change the gradient by up to a quarter, or by 0.04 × 10²¹ V/m² where it is small."]}, "run_times": {"this_property": ["Our DFT code, r²SCAN single point with electric field gradients (10 atoms, 1,690 k-points): 33 s on 16 vCPUs (AMD EPYC).", "Our DFT code, r²SCAN single point with electric field gradients (10 atoms, 784 k-points): 62 s on 4 vCPUs (AMD EPYC).", "Together these used 13 vCPU-minutes."]}}